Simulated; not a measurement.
{"fragment": "Cp", "formula": "C5H5", "covered_by": "CO*, 8 in the cell, or 7.9 a nm²", "abbreviations": {"Cp": "cyclopentadienyl, C5H5"}, "face": "Rh(111)", "about": "Part of a network of reactions for the thermal atomic layer deposition of Rh on itself. The slab was cut from the crystal at rev-vdW-DF2's lattice (a = 3.811 Å), and is 6.6 Å thick, with its lowest 50% of atoms held. In rev-vdW-DF2's tests of this slab with Cl, CO and an adatom, a finer k-mesh than the energies' moved an energy of adsorption by up to 0.01 eV (0.6%), a wider cell (where the site was the same) by 0.04 eV (2.1%), and more held layers by 0.06 eV (3.0%), where the percentages are of those energies' mean size. The clean slab has no moment in rev-vdW-DF2, but r²SCAN+rVV10 has a magnetic state that is 3 meV an atom lower, which isn't used.", "method": "Plane-wave PAW DFT in our DFT code. rev-vdW-DF2 made the structures and vibrations, from starts that learned potentials proposed, and r²SCAN+rVV10, optB88-vdW and RPBE are single points on those structures. optB88-vdW is close kin to rev-vdW-DF2, so their agreement shows little. RPBE has no dispersion, so it binds large fragments too weakly, to the slab and to each other. A star marks what is adsorbed. Energies are electronic, with no zero-point energy unless they say so. PET-MAD ran with D3 dispersion. The slab is Rh64, with its lowest 32 atoms held, in a cell of 1.01 nm² by 22.5 Å, with a dipole correction. Its k-mesh is 2×2 shifted for structures and 3×3 shifted for energies, which are extrapolated from a Gaussian smearing of 0.2 eV. Each energy had a search for lower electronic states. rev-vdW-DF2's also tested for a magnet, and the other methods have spin only where it found one. In a bond or a structure the slab's atoms are marked (s) and the layer's (l), and z is from the slab's highest atom under the layer alone. Atoms count as bonded within 1.22 times the sum of their covalent radii plus 0.1 Å, and hollows of different stacking aren't told apart. Wavenumbers are with the slab held still, so by the reduced mass the stretch of a bond to one of its atoms is too low, by up to about half where that atom is much the lighter. The layer is held still too, so the stretch of a heavy atom's bond to one of its light atoms can be several times too low. The layer's copies are spectators, and whatever the equation names is added to them. Every structure has that same count, which stay whole on the slab but are arranged anew, and its energy is taken against the layer alone, as its own search arranged it, which needn't be the lowest way. What is added can squeeze the spectators into the rest of a small cell, which can cost more than on a wide face at this coverage. Only a metal atom that is added, bare or in a complex, may bond to spectators, and not if one of its ligands is their like. Any other bond to one counts as another species, and so as another step. Whether such a layer would form, or last at a process's temperature, isn't tested here.", "the_layer_alone_in_rev-vdW-DF2": {"copies_by_their_bonds": {"C to 3 Rh": 8}}, "known_errors": ["Against 9 binding energies of H, O and small molecules on Ru, Rh and Ir, derived from measurements, the mean absolute error was 0.33 eV (29% of the mean size) in rev-vdW-DF2, 0.49 (43%) in r²SCAN+rVV10, 0.33 (29%) in optB88-vdW and 0.29 (25%) in RPBE. In rev-vdW-DF2, all of them were too strong. RPBE's error is mostly that of NH₃ and two alkanes, which it binds too weakly or not at all. In rev-vdW-DF2, 7 differences between them of over 0.2 eV (0.61 on average) were 25% off, and 100% had the right sign. So rev-vdW-DF2 missed our pass mark (0.2 eV and 25%, with differences under 50% off and 85% right in sign). Trends between faces are barely tested. No measured case had a halogen, a precursor or a large ligand, or was on Mo or a compound.", "That check is of clean faces. Among spectators only two values were checked, water's binding among O on Ru and CO's barrier to burning among O on Rh (with 0.44 of a layer, against the measured 0.5), and the mean absolute error was 0.18 eV (20% of the mean size) in rev-vdW-DF2, 0.33 (37%) in r²SCAN+rVV10, 0.18 (21%) in optB88-vdW and 0.27 (30%) in RPBE. These are too few for a pass.", "A lower arrangement may exist. A fragment that is no step's reactant has seldom had such a start.", "Of 161 random states and tops on covered faces, a search twice as long from another seed found one lower by over 0.1 eV for 29 (18%), by 1.12 eV at most, and only a higher one for 25. It found one for 1 of the 2 that had none.", "In 14 random cases with no spin in the narrower cells, VASP's r²SCAN+rVV10 gave the saddles' heights over their two ends within 0.008 eV of this program's on average (1.0% of their mean size), and 0.04 eV at worst."], "search": "The learned potential PET-MAD relaxed 56 starts, and then 32 changes to the lowest. Another learned potential relaxed the lowest again. DFT relaxed 5 of the proposed structures.", "reaction": "5 CH4(g) → (Cp)* + 7.5 H2(g)", "its_energy_eV": {"covered": {"rev-vdW-DF2": 3.95, "r²SCAN+rVV10": 4.22, "optB88-vdW": 4.03, "RPBE": 6.75, "range": "2.80 eV, 59% of their mean size (0.27 eV without RPBE)", "signs": "agree"}, "clean": {"rev-vdW-DF2": 3.6, "r²SCAN+rVV10": 4.01, "optB88-vdW": 3.69, "RPBE": 5.55}}, "rise_from_the_clean_face_eV": {"rev-vdW-DF2": 0.35, "r²SCAN+rVV10": 0.21, "optB88-vdW": 0.33, "RPBE": 1.21, "range": "1.00 eV, 190% of their mean size (0.14 eV without RPBE)", "signs": "agree"}, "in_rev-vdW-DF2": {"bonded": "C to 1 Rh (×5)", "bonded_on_the_clean_face": "C to 1 Rh (×5)", "bonds_to_the_slab_Å": {"C1–Rh(s)": [2.16], "C3–Rh(s)": [2.24], "C5–Rh(s)": [2.25], "C7–Rh(s)": [2.13], "C9–Rh(s)": [2.4]}, "own_bonds_Å": {"C1–C3": 1.47, "C3–C5": 1.43, "C5–C7": 1.48, "C1–C9": 1.43, "C7–C9": 1.46}, "bader_charge_e": 0.18, "bader_charges_e": {"C1": -0.08, "C3": -0.09, "C5": -0.09, "C7": -0.09, "C9": -0.09}, "work_function_eV": {"the_layer_alone": 7.17, "with_it": 6.43}, "wavenumbers_cm-1": "110 153 167 290 314 358 574 593 767 769 843 853 867 929 940 948 977 1005 1043 1062 1233 1285 1305 1349 1371 3099 3125 3127 3138 3149", "to_the_nearest_spectators_Å": ["H10–O(l) 2.23", "H2–O(l) 2.26", "H8–O(l) 2.30"], "structure_Å": "C1 0.00 0.00 2.10; H2 0.28 0.95 2.56; C3 0.89 -1.18 2.12; H4 1.88 -1.15 2.55; C5 0.07 -2.35 2.08; H6 0.37 -3.31 2.49; C7 -1.35 -1.93 2.01; H8 -2.13 -2.51 2.50; C9 -1.35 -0.47 2.06; H10 -2.20 0.12 2.39; Rh(s) -0.38 0.28 -0.01; Rh(s) 0.95 -2.00 0.04; Rh(s) -1.69 -2.01 -0.09; O(l) -4.25 1.00 2.54; O(l) 2.39 1.75 2.58; O(l) -4.27 -3.35 2.56"}, "run_times": ["a search for a fragment's layers with the learned potential PET-MAD (104 atoms): 1,546 s on 16 vCPUs (AMD EPYC).", "anneals by molecular dynamics, and relaxations with a learned potential, and not DFT (80 atoms): 103 s on one shared H100.", "relaxations with a learned potential, and not DFT, 2 runs (80 to 90 atoms): 1 to 3 s each on one shared H100.", "rev-vdW-DF2 relaxation of a slab in our DFT code, 9 runs (80 to 90 atoms): 43 to 192 s each on 16 vCPUs (AMD EPYC, Intel Xeon).", "rev-vdW-DF2 single point on a slab in our DFT code, with a search for lower electronic states, 4 runs (80 to 90 atoms): 22 to 831 s each on 16 vCPUs (AMD EPYC, Intel Xeon).", "a search for a fragment's poses with the learned potential PET-MAD (74 atoms): 224 s on 16 vCPUs (AMD EPYC).", "a search for a fragment's poses among spectators with the learned potential PET-MAD (90 atoms): 402 s on 16 vCPUs (AMD EPYC).", "r²SCAN+rVV10 single point on a slab in our DFT code, with a search for lower electronic states, 2 runs (80 to 90 atoms): 198 to 256 s each on 16 vCPUs (AMD EPYC, Intel Xeon).", "optB88-vdW single point on a slab in our DFT code, with a search for lower electronic states, 2 runs (80 to 90 atoms): 42 to 51 s each on 16 vCPUs (AMD EPYC).", "RPBE single point on a slab in our DFT code, with a search for lower electronic states, 2 runs (80 to 90 atoms): 51 to 61 s each on 16 vCPUs (AMD EPYC, Intel Xeon).", "rev-vdW-DF2 force constants of an adsorbate by finite differences in our DFT code, 2 runs (90 atoms): 450 to 476 s each on 16 vCPUs (AMD EPYC)."]}